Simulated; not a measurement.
{"formula": "Hf2Pd2AlSb", "space_group": "I-42d", "property": "core-level binding energy in X-ray photoemission", "of": {"line": "Hf 4f7/2"}, "method": {"name": "HSE06 without the valence electrons' spin–orbit coupling, with a core electron taken out of one atom in a supercell of 48 atoms, and the valence electrons relaxed (ΔSCF)", "program": "dft", "known_error": "In our tests without moments, this calculation in HSE06 put 15 measured lines of elements past Ti too low by 0.4 to 2.8 eV, so only differences between one element's crystals should be set against measurements."}, "notes": ["The hole leaves the supercell charged. The DFT code adds 0.11 eV for its periodic images, with the electrons' permittivity of 17.9 to 18.2 that it gives in r²SCAN.", "Counted from the valence band's top, an energy tells as much of that top as of the atom's charge, and a spectrum that is counted from the Fermi level would lie higher.", "If the valence band's top is mainly of the p states of Sb, spin–orbit coupling would raise it, and the energy with it, by tenths of an eV.", "The energies are the calculation's own, with no measured line to set their scale. In the supercell, the DFT code's search for a lower state of the electrons was off. Satellites, vibrations and surfaces are left out.", "The remaining notes are on the crystal's structure and ground state.", "In an intermetallic compound, boride, carbide or silicide of a transition metal, the gap in r²SCAN can be too wide as well as too narrow."], "values": {"binding_energy_from_the_valence_band_top_eV": 14.98, "counted_from": "the valence band's top"}, "structure": {"cell": {"a": 6.245, "c": 12.492}, "sites": [["Hf", "8c", 0, 0, 0.2449], ["Pd", "8d", 0.2425, 0.25, 0.125], ["Al", "4a", 0, 0, 0], ["Sb", "4b", 0, 0, 0.5]], "relaxed_in": "r²SCAN", "starting_structure": "a calculated one from the Open Quantum Materials Database"}, "ground_state": {"method": "r²SCAN", "program": "dft", "energy_above_hull_meV_per_atom": 0, "magnetic_order": "none"}, "notes_on_the_results": {"notes": ["The same calculation in plain r²SCAN gives 15.59 eV. Part of that difference is the core's own, and alike in all of the element's crystals."]}, "run_times": {"this_property": ["HSE06 single point (12 atoms, 32 k-points): 32 s on 16 vCPUs (AMD EPYC).", "r²SCAN DFPT permittivity and Born charges with their ground state (12 atoms, 147 k-points, further k-points of its own for the field's response): 78 s on 16 vCPUs (AMD EPYC).", "pydefect, image-charge correction: 1 s on 4 vCPUs (Intel Xeon).", "HSE06 ΔSCF core-level binding energy from a ground state and a spin-polarised core-hole run (48 atoms, 8 k-points): 57 min on 32 vCPUs (Intel Xeon).", "r²SCAN single point (12 atoms, 32 k-points): 6 s on 4 vCPUs (AMD EPYC).", "r²SCAN ΔSCF core-level binding energy from a ground state and a spin-polarised core-hole run (48 atoms, 8 k-points): 8.6 min on 16 vCPUs (Intel Xeon).", "Together these used 33 vCPU-hours."]}}